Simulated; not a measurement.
{"formula": "BaOs2P2", "space_group": "I4/mmm", "property": "Mössbauer parameters", "of": {"nucleus": "189Os"}, "method": {"name": "r²SCAN", "program": "dft", "known_error": "These runs use's own PAW data, which differ from the ground state's."}, "notes": ["The parameters are for atoms at rest. Velocities are for the γ ray of 36.2 keV. The coupling is eQVzz, for the ground level's tabulated quadrupole moment Q of +860 mb (Stone, IAEA, INDC(NDS)-0833, 2021).", "The isomer shift is against a source of ¹⁸⁹Ir, from the density at the nucleus by a straight line that is fitted to the measured shifts of 5 sites. So few sites, none of them in an alloy, make the known error itself unsure, and three of them are complex ions, which we calculated in salts of our own choice. We haven't compared this nucleus's calculated couplings with measured ones.", "Spin–orbit coupling is left out, which can move the gradients at and beside Os. In our tests it moved some heavy elements' by next to nothing, and Bi's in Bi₂Se₃ by over half."], "structure": {"cell": {"a": 4.052, "c": 12.276}, "sites": [["Ba", "2a", 0, 0, 0], ["Os", "4d", 0, 0.5, 0.25], ["P", "4e", 0, 0, 0.3435]], "relaxed_in": "r²SCAN", "starting_structure": "a calculated one from the Materials Project"}, "values": {"sites": {"Os": {"isomer_shift_mm_per_s": 0.6, "quadrupole_coupling_mm_per_s": 17.7, "Vzz_1e21_V_per_m2": 24.8, "asymmetry": 0, "Vzz_axis": "along c"}}}, "ground_state": {"method": "r²SCAN", "program": "dft", "energy_above_hull_meV_per_atom": 0, "magnetic_order": "none"}, "notes_on_the_results": {"notes": ["By Löwdin's projections in the DFT code, Os's d orbitals hold 7.26 electrons, and dxy + dx²−y² − (dxz + dyz)/2 − dz² is −0.27, with z along the axis of Vzz. These counts move charge from anions to cations, so they compare only between sites with like neighbours, and to about 0.03 electron. A positive imbalance makes Vzz more positive, but uneven p orbitals, which aren't counted, often outweigh it."]}, "run_times": {"this_property": ["r²SCAN single point with electric field gradients (5 atoms, 4,000 k-points): 69 s on 4 vCPUs (Intel Xeon).", "r²SCAN single point with electric field gradients on a coarser k-mesh as a check (5 atoms, 1,944 k-points): 8 s on 4 vCPUs (AMD EPYC).", "r²SCAN single point (5 atoms, 864 k-points): 11 s on 4 vCPUs (AMD EPYC).", "Together these used 5.9 vCPU-minutes."]}}